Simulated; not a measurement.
{"formula": "Ca5Mg4In", "space_group": "P4/mmm", "property": "plasma frequency and Fermi velocity", "method": {"name": "r²SCAN", "program": "The DFT code and BoltzTraP2 26.3.1", "known_error": "In our tests on 28 metals, its plasma frequencies missed the measured ones by 13% in the median and were mostly too high, most of all in the magnets Fe and FeSn, at 1.7 and 2.6 times the measured."}, "notes": ["BoltzTraP2 interpolated the bands from 497 irreducible k-points. The sums over the Fermi surface are at 300 K, without spin–orbit coupling. The plasma frequency is Drude's, unscreened. All electrons are taken to have one mean free path λ, which isn't calculated. Correlations that make electrons heavier are left out."], "structure": {"cell": {"a": 3.933, "c": 19.782}, "sites": [["Ca", "1a", 0, 0, 0], ["Ca", "2g", 0, 0, 0.2033], ["Ca", "2g", 0, 0, 0.4061], ["Mg", "2h", 0.5, 0.5, 0.1014], ["Mg", "2h", 0.5, 0.5, 0.3042], ["In", "1d", 0.5, 0.5, 0.5]], "relaxed_in": "r²SCAN", "starting_structure": "a calculated one from the Alexandria database"}, "values": {"plasma_frequency_eV": 4.92, "rms_fermi_velocity_1e5_m_per_s": 6.37, "resistivity_times_mean_free_path_1e-16_ohm_m2": 13.9, "lowest_plasma_frequency_eV": 4.69, "highest_plasma_frequency_eV": 5.03, "resistivity_times_mean_free_path_along_best_axis_1e-16_ohm_m2": 13.3, "resistivity_times_mean_free_path_along_worst_axis_1e-16_ohm_m2": 15.4}, "ground_state": {"method": "r²SCAN", "program": "dft", "energy_above_hull_meV_per_atom": 47, "magnetic_order": "none"}, "notes_on_the_results": {"notes": ["The plasma frequency is 5.03 eV in the ab plane and 4.69 along c, with a root mean square of 4.92. On their own k-mesh, these sums have 0.70 states per eV and atom at the Fermi level.", "The resistivity times λ is 13.3 × 10⁻¹⁶ Ω m² in the ab plane and 15.4 along c, with a harmonic mean of 13.9."]}, "run_times": {"this_property": ["r²SCAN single point with band energies (10 atoms, 144 k-points, bands at 44 k-points): 20 s on 4 vCPUs (AMD EPYC).", "r²SCAN single point with band energies, 6 runs (10 atoms, 144 k-points): from 11 s (bands at 84 k-points) to 18 s (bands at 320 k-points) on 16 vCPUs (AMD EPYC), summing to 88 s.", "BoltzTraP2, band interpolation and Boltzmann transport, 4 runs (10 atoms, 9 bands): from 8 s (44 irreducible k-points) to 13 s (497 irreducible k-points) on 4 vCPUs (AMD EPYC), summing to 45 s.", "Together these used 28 vCPU-minutes."]}}